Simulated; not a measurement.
{"formula": "CsCuTe", "space_group": "C2/m", "property": "effective masses", "method": {"name": "r²SCAN+rVV10 without spin–orbit coupling or phonons, as the bare bands' conductivity masses, averaged over each edge's carriers at 300 K", "program": "The DFT code and BoltzTraP2 26.3.1", "known_error": "In our tests against HSE06 with spin–orbit coupling, r²SCAN's mean masses were 8% off for the electrons of 12 semiconductors and 13% off for the holes of nine, which were mostly too light."}, "notes": ["A carrier's mass is the harmonic mean over directions.", "The distance to the next band is the least at one k-point, among the states within 0.1 eV of the edge.", "Coordinates of k are in the reciprocal axes of the conventional cell.", "The remaining notes are on the crystal's structure and ground state.", "r²SCAN+rVV10 puts Cu's and Ag's filled d levels too high, so such a compound's gap is typically 0.6 to 1.1 eV too narrow, and can close."], "caution": "The crystal's structure or ground state is in some doubt; see the notes after the results.", "structure": {"cell": {"a": 14.39, "b": 4.357, "c": 6.713, "beta": 103.01}, "sites": [["Cs", "4i", 0.0966, 0, 0.2985], ["Cu", "4i", 0.2173, 0, 0.9199], ["Te", "4i", 0.3693, 0, 0.2176]], "relaxed_in": "r²SCAN+rVV10", "starting_structure": "a calculated one from the Open Quantum Materials Database"}, "values": {"electron_mass_mₑ": 0.46, "electron_masses_by_direction_mₑ": {"along b": 0.35, "at 21° from the normal to the ab plane": 0.41, "along [10−1]": 0.82}, "electron_density_of_states_mass_mₑ": 0.59, "effective_density_of_conduction_states_at_300_K_per_cm3": 1.1e+19, "conduction_bottom_at": "Γ", "distance_to_the_next_conduction_band_eV": 0.01, "hole_mass_mₑ": 0.49, "hole_masses_by_direction_mₑ": {"along b": 0.17, "at 2° from c": 9.3, "at 2° from the normal to the bc plane": 25}, "hole_density_of_states_mass_mₑ": 2.2, "effective_density_of_valence_states_at_300_K_per_cm3": 7.9e+19, "valence_top_at": "zone-boundary point k = (1, 0, 0)", "distance_to_the_next_valence_band_eV": 0.69}, "ground_state": {"method": "r²SCAN+rVV10", "program": "dft", "energy_above_hull_meV_per_atom": 0, "magnetic_order": "none"}, "notes_on_the_results": {"notes": ["The remaining notes are on the crystal's structure and ground state.", "Only estimates put some other structures of this formula higher, so one may still be lower. They rest partly on a stored DFT result in the DFT code's r²SCAN, shifted by a fit to the scale of the DFT code's r²SCAN+rVV10, and partly on structures that a learned potential relaxed, and DFT didn't."]}, "run_times": {"this_property": ["r²SCAN+rVV10 single point with band energies (6 atoms, 64 k-points, bands at 72 k-points): 15 s on 4 vCPUs (AMD EPYC).", "r²SCAN+rVV10 single point with band energies, 4 runs (6 atoms, 64 k-points): from 9 s (bands at 292 k-points) to 26 s (bands at 255 k-points) on 16 vCPUs, summing to 54 s.", "BoltzTraP2, band interpolation and Boltzmann transport (6 atoms, 3 bands, 587 irreducible k-points): 6 s on 4 vCPUs (AMD EPYC).", "Together these used 16 vCPU-minutes."]}}